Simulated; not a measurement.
{"formula": "C11H10N2O3S", "space_group": "P-1", "property": "spin–orbit splittings at the band edges", "method": {"name": "r²SCAN with spin–orbit coupling", "program": "dft", "known_error": "In our tests on 11 semiconductors with no atom heavier than tellurium, r²SCAN's split-off energies were typically 5% under the measured ones (in Carrier and Wei, arXiv:cond-mat/0403409), while its gaps are usually too narrow, and its spin splittings have had only one test against measurement (Sakano et al., arXiv:1205.3005)."}, "notes": ["The bands, and so the gap, were made self-consistent with spin–orbit coupling, with no atom moved.", "The crystal has an inversion, which with time reversal keeps every level twofold, so no band's spins are split.", "Coordinates of k are in the reciprocal axes of the conventional cell."], "caution": "The crystal's structure or ground state is in some doubt; see the notes after the results.", "structure": {"cell": {"a": 8.215, "b": 8.281, "c": 8.752, "alpha": 65.85, "beta": 69.22, "gamma": 86.92}, "sites": [["C", "2i", 0.0271, 0.2598, 0.4962], ["C", "2i", 0.0306, 0.7282, 0.9185], ["C", "2i", 0.041, 0.2427, 0.2243], ["C", "2i", 0.0484, 0.7114, 0.6297], ["C", "2i", 0.1964, 0.1723, 0.211], ["C", "2i", 0.1965, 0.6582, 0.9], ["C", "2i", 0.2105, 0.631, 0.6177], ["C", "2i", 0.2528, 0.1481, 0.6237], ["C", "2i", 0.2701, 0.1321, 0.3465], ["C", "2i", 0.28, 0.6033, 0.7636], ["C", "2i", 0.3081, 0.8521, 0.0466], ["H", "2i", 0.0323, 0.7033, 0.392], ["H", "2i", 0.1653, 0.1816, 0.7301], ["H", "2i", 0.1833, 0.908, 0.0605], ["H", "2i", 0.266, 0.1409, 0.0979], ["H", "2i", 0.2756, 0.0085, 0.6739], ["H", "2i", 0.3808, 0.2245, 0.5629], ["H", "2i", 0.3468, 0.8384, 0.1581], ["H", "2i", 0.4092, 0.9333, 0.918], ["H", "2i", 0.4841, 0.4896, 0.6463], ["H", "2i", 0.4841, 0.5049, 0.8396], ["O", "2i", 0.0536, 0.2338, 0.9548], ["O", "2i", 0.295, 0.5875, 0.4954], ["O", "2i", 0.4014, 0.0557, 0.3517], ["N", "2i", 0.1772, 0.1855, 0.4864], ["N", "2i", 0.4258, 0.5247, 0.7498], ["S", "2i", 0.2828, 0.628, 0.0659]], "relaxed_in": "r²SCAN+rVV10", "starting_structure": "a measured one from the Crystallography Open Database"}, "values": {"r²SCAN_gap_without_the_coupling_eV": 1.35, "r²SCAN_gap_with_the_coupling_eV": 1.35, "valence_top_at": "zone-boundary point k = (0.5, −0.5, 0)", "conduction_bottom_at": "zone-boundary point k = (0, 0, 0.5)", "valence_spin_splitting_meV": 0, "valence_spin_splitting_coefficient_α_eV_Å": 0, "conduction_spin_splitting_meV": 0, "conduction_spin_splitting_coefficient_α_eV_Å": 0}, "ground_state": {"method": "r²SCAN+rVV10", "program": "dft", "energy_above_hull_meV_per_atom": 218, "magnetic_order": "none"}, "notes_on_the_results": {"notes": ["Without the coupling, neither edge is a threefold level that lies clear of the other bands, so no split-off energy is given.", "The remaining notes are on the crystal's structure and ground state.", "In our tests on crystals of molecules, so narrow a gap in r²SCAN+rVV10 was typically 25 to 40% narrower than HSE06's, which may itself be too narrow."]}, "run_times": {"this_property": ["r²SCAN single point, 2 runs (54 atoms): 4 s (3×3×3 k-mesh) and 8 s (80 k-points) on 16 vCPUs (AMD EPYC).", "r²SCAN single point with band energies, 3 runs (54 atoms, 3×3×3 k-mesh): from 6 s (bands at 30 k-points) to 27 s (bands at 97 k-points) on 16 vCPUs, summing to 39 s.", "r²SCAN+SOC single point with band energies (54 atoms, 3×3×3 k-mesh, with a search for the band edges over many further k-points): 29 s on 16 vCPUs (Intel Xeon).", "Together these used 21 vCPU-minutes."]}}